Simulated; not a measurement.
{"formula": "C10H14CdN8O2", "space_group": "P-1", "property": "band gap", "method": {"name": "HSE06, without phonons or spin–orbit coupling, but for the values that name the coupling", "program": "dft"}, "notes": ["HSE06's band edges were sought on its k-mesh, at points where the ground state's bands lie at or near their edges, and where its own levels pointed to a narrower gap. So a place that symmetry doesn't fix is usually taken from those bands, and is only rough.", "Coordinates of k are in the reciprocal axes of the conventional cell."], "structure": {"cell": {"a": 6.325, "b": 7.507, "c": 8.085, "alpha": 98.9, "beta": 104.1, "gamma": 104.77}, "sites": [["Cd", "1a", 0, 0, 0], ["C", "2i", 0.1452, 0.8107, 0.5404], ["C", "2i", 0.2047, 0.6296, 0.9028], ["C", "2i", 0.2535, 0.3365, 0.8645], ["C", "2i", 0.457, 0.1235, 0.2981], ["C", "2i", 0.4018, 0.6794, 0.4057], ["O", "2i", 0.258, 0.1322, 0.2764], ["N", "2i", 0.1627, 0.762, 0.9663], ["N", "2i", 0.258, 0.1876, 0.8899], ["N", "2i", 0.257, 0.4942, 0.8202], ["N", "2i", 0.3723, 0.7939, 0.5552], ["H", "2i", 0.0233, 0.6718, 0.5231], ["H", "2i", 0.0903, 0.8686, 0.4272], ["H", "2i", 0.1486, 0.9048, 0.6582], ["H", "2i", 0.3003, 0.5313, 0.3834], ["H", "2i", 0.4184, 0.3111, 0.5691], ["H", "2i", 0.3445, 0.7304, 0.2884], ["H", "2i", 0.5047, 0.0433, 0.1953]], "relaxed_in": "r²SCAN+rVV10", "starting_structure": "a measured one from the Crystallography Open Database"}, "values": {"band_gap_eV": 6.03, "gap_type": "indirect", "valence_top_at": "zone-boundary point k = (0, 0.5, 0)", "conduction_bottom_at": "near k = (0.43, 0.17, −0.4)", "least_direct_gap_eV": 6.12, "least_direct_gap_at": "near k = (−0.45, 0.2, 0.45)", "band_gap_with_spin_orbit_eV": 6.03}, "ground_state": {"method": "r²SCAN+rVV10", "program": "dft", "energy_above_hull_meV_per_atom": 215, "band_gap_eV": 4.99, "magnetic_order": "none"}, "notes_on_the_results": {"notes": ["Spin–orbit coupling doesn't change the gap in r²SCAN on this structure, and so is taken not to change HSE06's.", "The remaining notes are on the crystal's structure and ground state.", "Its volume ends 10% smaller and its cell's c ends 6% shorter than in the measured structure from which it began. The calculation leaves out thermal and zero-point expansion."], "on_the_method": {"known_error": "In our tests on 19 crystals other than halides to which it gave over 6 eV, HSE06 missed the measured gap, mostly an edge of absorption, by 0.65 eV on average, and was usually too narrow."}}, "run_times": {"this_property": ["HSE06 single point with band energies (35 atoms, 18 k-points, bands at 8 k-points): 29 s on 16 vCPUs (AMD EPYC).", "r²SCAN single point, 2 runs (35 atoms): 6 s (36 k-points) and 13 s (120 k-points) on 16 vCPUs (AMD EPYC).", "r²SCAN single point with band energies, 2 runs (35 atoms, 36 k-points): 9 s (bands at 38 k-points) and 20 s (bands at 145 k-points) on 16 vCPUs (AMD EPYC).", "r²SCAN+SOC single point with band energies (35 atoms, 36 k-points, with a search for the band edges over many further k-points): 22 s on 16 vCPUs (AMD EPYC).", "Together these used 26 vCPU-minutes.", "Of these, the runs added for a study of the band edges with spin–orbit coupling (methods run: r²SCAN, r²SCAN+SOC) used 19 vCPU-minutes.", "A calculation may also rest on runs that weren't added for it."]}}